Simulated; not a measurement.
{"formula": "Ti4PdAu", "space_group": "P4/mmm", "property": "orbital make-up of the electronic states", "method": {"name": "r²SCAN, with Löwdin's projections of the states", "program": "our DFT code", "known_error": "In our tests on 61 crystals, our DFT code and VASP agreed within 0.05 eV on a centre and 1 point on a share nine times in ten, but another choice of orbitals often changes a share by 10 to 60% of itself, and typically moves a centre by 0.1 eV, or by 0.3 for an early metal's d and 0.7 for a metal's p."}, "notes": ["Our DFT code projects the states on free atoms' orbitals, made orthogonal by Löwdin's method, and our own script averages over energy, so counts and shares are approximate.", "A shell's centre is the mean energy of the middle 80% of its filled states, over all its element's atoms, and its marks are the means around their 10% and 90% points. Its count includes its share of the bonds, so a formally empty shell has one too.", "Energies are from the Fermi level, and states are counted down to −12 eV, or −17 for Ti 3d. A shell may have gaps between its marks, so its centre is a mean and needn't be a level. Weight in a distant band can pull a mark far out, and the centre too.", "Densities of states are of both spins, and are converged to about 5%, except beside narrow peaks and in dips. Those at the Fermi level are averaged over about 0.1 eV, so beside a steep edge they take in its tail.", "The rest of the states lies in shells that aren't named, such as most elements' outer s, or in no orbital, as between the atoms. Most metals' empty p shells aren't projected on, so their neighbours' counts and shares take in part of that weight.", "These states are calculated without spin–orbit coupling, which would split Au 5d."], "values": {"filled_shells": {"Ti 3d": {"electrons_per_atom": 2.9, "centre_eV": -1.5, "lower_mark_eV": -4.4, "upper_mark_eV": -0.4}, "Pd 4d": {"electrons_per_atom": 9.2, "centre_eV": -4.11, "lower_mark_eV": -5.0, "upper_mark_eV": -2.5}, "Au 5d": {"electrons_per_atom": 9.6, "centre_eV": -5.37, "lower_mark_eV": -6.3, "upper_mark_eV": -3.8}}, "states_at_the_fermi_level_per_eV_per_atom": 0.61, "mean_states_per_eV_per_atom_in_ranges_from_the_fermi_level": {"−1.5 to 0 eV": 1.06, "−0.3 to 0 eV": 0.56, "0 to 0.3 eV": 0.61, "0 to 1.5 eV": 1.45}, "shares_at_the_fermi_level_percent": {"Ti 3d": 68, "Pd 4d": 7, "Au 5d": 3, "the rest": 23}, "states_at_the_fermi_level_per_eV_per_atom_of_its_element": {"Ti 3d": 0.62, "Pd 4d": 0.25, "Au 5d": 0.1}}, "structure": {"cell": {"a": 3.071, "c": 10.48}, "sites": [["Ti", "2g", 0, 0, 0.3263], ["Ti", "2h", 0.5, 0.5, 0.1581], ["Pd", "1a", 0, 0, 0], ["Au", "1d", 0.5, 0.5, 0.5]], "relaxed_in": "r²SCAN", "starting_structure": "a calculated one from the Open Quantum Materials Database"}, "ground_state": {"method": "r²SCAN", "program": "our DFT code", "energy_above_hull_meV_per_atom": 38, "magnetic_order": "none"}, "notes_on_the_results": {"notes": ["Within 1.5 eV of the Fermi level the density of states, per eV and atom and averaged over about 0.1 eV, is highest (2.24) at −1.00 eV. It stays above half of that from −1.23 to −0.78 eV. Within 1.5 eV of the Fermi level it is lowest (0.53) at −0.25 eV."]}, "run_times": {"this_property": ["Our DFT code, r²SCAN single point with density of states (6 atoms, 576 k-points, 3,087-point k-mesh for the density of states): 32 s on 4 vCPUs (AMD EPYC)."]}}